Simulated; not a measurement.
{"formula": "Am6VO12", "space_group": "R-3", "property": "Bader charges", "method": {"name": "r²SCAN, with Bader's analysis of the density", "program": "our DFT code", "known_error": "In our tests on over 100 crystals, our DFT code's and VASP's mean charges of an element differed by 0.01 e in the median, and by about 0.3 e at most, in perchlorates, where our DFT code's match a calculation with all the electrons."}, "notes": ["A Bader charge is not an oxidation state: in a salt it's usually smaller, and in an alloy it also counts how the atoms share the space.", "Our own script averages the atoms' charges, and gives any maximum of the density on a bond between two like atoms of a non-metal or metalloid to those atoms.", "Electrons between the atoms, as in an electride, count as an atom's unless the density has a maximum there.", "The values leave out spin–orbit coupling.", "The remaining notes are on the crystal's structure and ground state.", "Nearly all the compounds of Am from which the hull is built are copies of like elements' compounds, so a missing competing phase is likelier than usual.", "A partly filled 5f shell has several states in r²SCAN, and a calculation can end in one that is up to 0.1 eV per atom above the lowest, with another gap and another ranking of the magnetic orders. In our tests against measurement, r²SCAN bound trivalent americium too weakly, by about 0.8 eV for each Am atom, and tetravalent by 0.4. So it can make americium divalent where it really isn't.", "The ground state's moments on americium are the spins alone, without the orbital moments that spin–orbit coupling brings. In trivalent americium, the usual kind, the orbital moment cancels the spin, so americium may really have no moment.", "r²SCAN puts the filled 5f levels of americium too high and the empty ones too low, which can close a gap, and then makes its magnetic order unreliable.", "Without a U, r²SCAN can turn an insulating oxide or halide with moments into a metal.", "r²SCAN can give a metal moments that are too large, or that the real one lacks, and can choose the wrong order."], "caution": "The crystal's structure or ground state is in some doubt; see the notes after the results.", "structure": {"cell": {"a": 9.872, "c": 9.509}, "sites": [["Am", "18f", 0.052, 0.2597, 0.6579], ["V", "3a", 0, 0, 0], ["O", "18f", 0.035, 0.2264, 0.4024], ["O", "18f", 0.0423, 0.1862, 0.894]], "relaxed_in": "r²SCAN", "starting_structure": "a guess, made by putting other elements into a known structure and scaling its cell"}, "values": {"mean_charges_e": {"Am": 2.14, "V": 2.27, "O": -1.26}, "mean_basin_volumes_Å3": {"Am": 17.0, "V": 7.0, "O": 13.2}}, "ground_state": {"method": "r²SCAN", "program": "our DFT code", "energy_above_hull_meV_per_atom": 22, "magnetic_order": "ferromagnetic"}, "notes_on_the_results": {"notes": ["The remaining notes are on the crystal's structure and ground state.", "The V ions lie on a symmetry axis and, by a rough count from the net moment, may have their d level partly filled, and no run started from a Jahn–Teller distortion that alternates from ion to ion. So r²SCAN could have missed a gap that needs such a distortion, or an order of the orbitals or charges.", "Spin–orbit coupling takes the ground state's density of states at the Fermi level from 0.49 to 0.61 per eV per atom."]}, "run_times": {"this_property": ["Our DFT code, r²SCAN single point with Bader charges (19 atoms, 324 k-points, spin-polarised): 72 s on 16 vCPUs (Intel Xeon)."]}}